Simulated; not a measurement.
{"material": "amorphous Si₉₄Al₆ oxide", "nominal_atomic_percent": {"Al": 2.02, "O": 66.33, "Si": 31.65}, "how_its_cells_were_made": "The learned potential PET-MAD-S 1.6 cooled 6 melts of about 101 atoms (starting temperature 4400 to 4500 K) at 96 to 99 K/ps, with its pressure corrected to DFT's, to 45% of their starting temperature, and then to 300 K in a few ps. VASP, in r²SCAN+rVV10 without spin, then relaxed each glass's atoms and volume at 0 K. Springs kept the hot anions from pairing. So fast a quench leaves more disorder than a real glass has, and the composition may really crystallise or unmix.", "cell": "Number 5 of 6. One cell's values scatter about the glass's.", "atoms_in_the_cell": {"Al": 2, "O": 67, "Si": 32}, "structure": {"method": "A learned potential's quench, last relaxed in r²SCAN+rVV10 by our DFT code.", "cubic_cell_side_angstrom": 11.532, "positions_angstrom": {"Al": [[9.48, 5.07, 11.31], [8.21, 0.29, 3.15]], "O": [[3.57, 1.53, 0.02], [0.86, 9.7, 11.07], [2.38, 9.69, 4.65], [4.05, 5.86, 9.74], [2.78, 7.05, 4.29], [11.05, 2.48, 5.41], [4.7, 2.02, 7.0], [11.22, 4.75, 0.81], [6.38, 6.87, 1.41], [6.32, 3.85, 3.36], [6.53, 0.38, 3.03], [3.92, 7.65, 2.06], [4.1, 5.24, 3.13], [11.09, 3.31, 3.02], [9.38, 4.28, 6.78], [9.86, 9.27, 10.88], [7.07, 4.97, 5.7], [2.16, 2.69, 6.15], [3.26, 10.63, 11.07], [4.09, 2.93, 2.07], [0.33, 1.97, 7.82], [9.8, 8.52, 4.2], [10.53, 6.1, 5.16], [1.33, 0.47, 9.8], [0.56, 7.79, 3.46], [7.88, 5.83, 8.12], [3.7, 7.83, 7.8], [8.04, 1.38, 11.12], [8.77, 8.36, 8.67], [2.36, 9.83, 8.81], [4.84, 8.32, 11.34], [10.35, 2.21, 0.78], [5.05, 3.29, 9.24], [1.91, 5.98, 1.78], [9.42, 1.3, 3.71], [9.49, 6.38, 10.21], [7.09, 3.24, 7.6], [4.24, 3.06, 4.67], [5.95, 9.37, 2.04], [0.72, 3.02, 10.22], [4.7, 5.33, 7.52], [8.6, 10.27, 2.74], [0.41, 4.49, 6.8], [2.98, 3.96, 11.35], [10.4, 6.5, 7.74], [8.85, 7.79, 1.85], [8.06, 10.83, 9.6], [8.46, 5.28, 1.11], [3.98, 10.19, 6.73], [1.46, 2.66, 1.4], [0.61, 8.09, 5.8], [4.3, 11.34, 1.83], [6.42, 1.11, 8.88], [2.55, 4.03, 8.74], [10.83, 9.48, 1.75], [5.04, 9.72, 9.11], [7.23, 8.81, 10.74], [8.83, 3.72, 4.21], [10.36, 1.26, 9.87], [4.88, 10.28, 4.24], [1.27, 5.64, 10.6], [5.81, 0.01, 11.17], [3.32, 0.62, 5.17], [11.53, 7.38, 0.44], [5.97, 7.38, 9.01], [7.76, 6.06, 3.49], [9.26, 3.62, 10.42]], "Si": [[7.86, 6.5, 1.94], [10.08, 2.7, 4.12], [7.07, 0.44, 10.2], [3.77, 9.43, 8.12], [5.45, 10.73, 2.79], [11.0, 7.58, 4.7], [1.92, 10.55, 10.2], [5.3, 8.06, 1.35], [7.5, 4.63, 4.17], [4.7, 3.76, 3.31], [4.09, 4.5, 8.83], [3.63, 10.57, 5.2], [5.83, 2.4, 8.13], [11.45, 3.17, 1.47], [9.11, 6.75, 8.71], [0.61, 2.9, 6.53], [0.82, 6.02, 0.58], [4.29, 0.11, 0.24], [3.13, 6.46, 2.8], [9.47, 2.13, 10.91], [0.32, 1.66, 9.39], [8.55, 9.32, 9.96], [11.16, 8.96, 0.26], [1.72, 8.23, 4.58], [4.64, 6.7, 8.44], [3.61, 2.09, 5.78], [9.54, 9.01, 2.65], [5.78, 8.6, 10.07], [7.81, 4.59, 7.08], [10.59, 5.36, 6.62], [3.02, 2.76, 0.89], [1.85, 4.18, 10.2]]}}, "density": {"method": "The volume that VASP's r²SCAN+rVV10 gave after the learned potential's quench.", "known_error": "It was 4% from the measured density (root mean square) in 45 oxide glasses and dense films.", "g_per_cm3": 2.19}, "thermal_conductivity": {"method": "Calculated by the harmonic theory of Allen and Feldman, in r²SCAN+rVV10 without spin, by our plane-wave PAW DFT code. That relaxed the cell's atoms again at its volume, to 0.003 eV/Å, and found its force constants by perturbation theory, at 500 eV and Γ. They were interpolated to 4×4×4 wavevectors, with the long-ranged forces of the Born charges. A mode's diffusivity sums its couplings to the others by the heat flux, and we gave that sum's delta function a Gaussian's standard deviation of 1.5 meV, which is four spacings of the lower half of the modes. The modes have Bose–Einstein statistics, and the structure is frozen at every temperature. Anharmonicity, the long free paths of sound waves, any electrons' heat and a film's interfaces are left out.", "known_error": "It usually reads low, and it failed its check on films. For about 55 bulk oxide glasses at room temperature, it gave a median 0.8 of the measured value, and 0.65 to 1.1 for eight in ten. About a quarter of those were measured as diffusivities, which we multiplied by our own heat capacities. For 19 oxide and nitride films the median was 0.8 too, but that range was 0.5 to 1.6, and it predicted the changes between one laboratory's films no better than assuming none. In–Zn and In–Ga–Zn oxides read 0.45 to 0.75, and no oxide of Hf or Zr could be checked. Other temperatures are nearly unchecked, and the cold values can be much lower still, as Si₃N₄'s was at 100 K.", "at_300_k_w_per_m_k": 1.04, "along_x_y_and_z_at_300_k_w_per_m_k": [1.14, 0.98, 0.992], "by_temperature_w_per_m_k": {"100 K": 0.525, "150 K": 0.729, "200 K": 0.867, "250 K": 0.965, "300 K": 1.04, "400 K": 1.14, "500 K": 1.2, "600 K": 1.23}}, "dielectric_response": {"method": "Perturbation theory in r²SCAN+rVV10 by our DFT code, on a shifted 2×2×2 mesh, with the ions' part from the harmonic modes at Γ. One soft mode can dominate that part in a cell.", "known_error": "These weren't themselves checked against measurements. In 356 oxide cells both constants were a median 2% above those of a method in VASP, whose static constant erred by about 25% against measured oxides. That one was 1.6 to 1.8 times too high for five of nine films with much La or Zr, and only 0.4 to 0.6 of the four highest measured constants, those of Nb₂O₅, SrTa₂O₆, LaLuO₃ and a bismuth borate.", "electronic_dielectric_constant": 2.14, "static_dielectric_constant": 3.84, "mean_born_charges_e": {"Al": 2.53, "O": -1.61, "Si": 3.21}}, "run_times": ["r²SCAN+rVV10 relaxation, perturbation theory with a field and Allen–Feldman sums in our DFT code (101 atoms): 429 s on 16 vCPUs (AMD EPYC)."]}